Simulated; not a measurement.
{"formula": "InSe", "space_group": "C2/m", "property": "phonon spectrum", "method": {"name": "harmonic phonons by finite displacements in r²SCAN+rVV10", "program": "The DFT code for the forces and phonopy 4.13 for the interpolation, with our own scripts for the force constants and sums", "known_error": "In our tests of r²SCAN on insulators without moments, the highest optical frequency at Γ, without any longitudinal shift, was typically 1.3% from the measured one (91 crystals) and the entropy at 298 K 1.2% (62), with nine in ten within about 6 and 4%, but one soft polar mode was 30% too low."}, "notes": ["The force constants are from frozen waves at 6 distinct wavevectors, on a superlattice that is at least 8 Å across.", "The LO–TO splitting is from Born charges and ε∞ found by perturbation theory with r²SCAN.", "The sums over the modes are given whether or not the crystal survives to each temperature, and leave out anharmonicity and thermal expansion.", "An instability between the calculated wavevectors could be missed, as could a weak one to a uniform strain.", "The Debye temperature is that of a Debye spectrum with the same mean frequency, and can lie far from the usual one, which rests on the sound waves.", "The dispersion's lines are in the reciprocal axes of the conventional cell, and run from Γ up to the wave that doubles the primitive cell. A point with * is interpolated, which is least sure for the lowest branches, and can make a real mode imaginary. At ζ = 0 the longitudinal modes have their shift for that direction. On a superlattice under 10 Å across, a low mode with * can be off by half or more, as one was in our test of HfVGe. Here the interpolation may well make the lowest modes too soft.", "Wavevectors q are in the reciprocal axes of the conventional cell.", "The remaining notes are on the crystal's structure and ground state.", "A crystal with this formula and space group has been made, but this one began from another, predicted structure, and needn't have the same arrangement of atoms.", "The gap in r²SCAN+rVV10 is typically 20 to 30% too narrow, by our tests."], "caution": "Some of these results are doubtful; see the notes after them.", "structure": {"cell": {"a": 11.366, "b": 4.035, "c": 6.113, "beta": 121.91}, "sites": [["In", "4i", 0.1393, 0, 0.0792], ["Se", "4i", 0.1883, 0, 0.6856]], "relaxed_in": "r²SCAN+rVV10", "starting_structure": "a calculated one from the Alexandria database"}, "values": {"has_imaginary_modes": false, "highest_frequency_cm-1": 231, "optical_frequencies_at_gamma_cm-1": [52, 68, 119, 133, 164, 171, 173, 183, 227], "frequencies_at_zone_boundary_cm-1": {"q = (0, 0, 1/2)": [20, 44, 53, 62, 68, 130, 153, 153, 171, 173, 201, 231], "q = (1, 0, 0)": [34, 40, 40, 55, 91, 108, 146, 162, 165, 178, 192, 230], "q = (1/2, 1/2, 0)": [38, 45, 51, 83, 89, 136, 144, 149, 184, 190, 190, 226], "q = (1, 0, 1/2)": [41, 45, 46, 54, 107, 110, 152, 169, 175, 189, 190, 227], "q = (1/2, 1/2, 1/2)": [44, 52, 54, 88, 92, 141, 150, 151, 186, 187, 194, 227]}, "dispersion_cm-1": {"(ζ, 0, 0)": {"ζ = 0": [0, 0, 0, 52, 68, 130, 133, 164, 171, 173, 200, 227], "ζ = 1/4*": [10, 14, 34, 51, 67, 124, 136, 165, 170, 174, 198, 228], "ζ = 1/2*": [20, 26, 49, 63, 65, 114, 139, 165, 167, 176, 196, 230], "ζ = 3/4*": [29, 36, 44, 58, 85, 108, 143, 164, 166, 178, 193, 230], "ζ = 1": [34, 40, 40, 55, 91, 108, 146, 162, 165, 178, 192, 230]}, "(0, ζ, 0)": {"ζ = 0": [0, 0, 0, 52, 68, 119, 133, 164, 173, 183, 211, 227], "ζ = 1/4*": [10, 36, 43, 57, 92, 125, 138, 158, 180, 182, 204, 227], "ζ = 1/2*": [46, 48, 57, 69, 91, 135, 142, 151, 185, 190, 193, 225], "ζ = 3/4*": [35, 47, 65, 74, 87, 109, 144, 155, 182, 187, 191, 223], "ζ = 1": [34, 40, 40, 55, 91, 108, 146, 162, 165, 178, 192, 230]}, "(0, 0, ζ)": {"ζ = 0": [0, 0, 0, 52, 68, 133, 136, 164, 171, 173, 203, 227], "ζ = 1/8*": [7, 14, 20, 55, 68, 131, 139, 164, 171, 173, 202, 228], "ζ = 1/4*": [14, 28, 37, 60, 68, 130, 143, 162, 171, 173, 202, 229], "ζ = 3/8*": [19, 39, 48, 62, 68, 130, 148, 158, 171, 173, 201, 230], "ζ = 1/2": [20, 44, 53, 62, 68, 130, 153, 153, 171, 173, 201, 231]}}, "density_of_states": {"bin_width_cm-1": 20, "percent_of_modes": [1, 9, 16, 8, 7, 3, 7, 14, 9, 18, 1, 8]}, "mean_frequency_cm-1": 125, "mean_frequency_by_element_cm-1": {"In": 112, "Se": 138}, "debye_temperature_of_the_mean_frequency_K": 240, "widest_gap_cm-1": 11, "branch_groups": [{"branches": 11, "range_cm-1": [0, 211], "kinetic_energy_percent": {"Se": 52, "In": 48}}, {"branches": 1, "range_cm-1": [222, 231], "kinetic_energy_percent": {"In": 69, "Se": 31}}], "zero_point_energy_meV_per_atom": 23.3, "vibrational_free_energy_meV_per_atom": {"50 K": 22, "100 K": 15, "200 K": -13, "298 K": -51, "600 K": -214, "1000 K": -489}, "vibrational_entropy_J_per_K_mol_atoms": {"50 K": 8.0, "100 K": 18.4, "200 K": 33.0, "298 K": 42.4, "600 K": 59.5, "1000 K": 72.2}, "isochoric_heat_capacity_J_per_K_mol_atoms": {"50 K": 11.0, "100 K": 18.6, "200 K": 23.0, "298 K": 24.0, "600 K": 24.7, "1000 K": 24.9}, "isochoric_specific_heat_at_298_K_J_per_g_K": 0.248, "mean_on_site_force_constant_N_per_m": {"In": 116, "Se": 103}, "rms_displacement_along_one_axis_at_298_K_Å": null, "rms_displacement_along_one_axis_at_0_K_Å": null, "rms_displacement_by_axis_at_298_K_Å": null}, "measured": ["Measured on InSe (hexagonal): Debye temperature 190 K.", "Measured on InSe (P63/mmc): heat capacity 49.42 J/(mol K) (298.15 K, adiabatic calorimetry).", "Measured on InSe (phase not stated): heat capacity 49.75 J/(mol K) (298.15 K).", "Measured on InSe (γ (3R), R3m): highest zone-centre phonon 225 cm⁻¹ (single crystal, A1 nonpolar mode, Raman scattering).", "Measured on InSe (gamma (layered), R3m): highest zone-centre phonon 227 cm⁻¹ (Raman).", "Measured on InSe (rhombohedral, R3m): standard entropy 81.6 J/(mol K) (298 K).", "Measured on InSe (R3m): standard entropy 82.2 J/(mol K) (298.15 K, adiabatic calorimetry)."], "ground_state": {"method": "r²SCAN+rVV10", "program": "dft", "energy_above_hull_meV_per_atom": 36, "magnetic_order": "none"}, "notes_on_the_results": {"notes": ["No mode is imaginary at the wavevectors that were calculated. Between them the interpolation dips to 9i cm⁻¹ in a few modes, which is probably its own error.", "The optical frequencies at Γ are without the shift of the longitudinal modes, which takes none above the highest.", "The zone's boundary is listed only where a wave doubles the cell. The softest mode there has 60% of its kinetic energy on In and 40% on Se, and moves the atoms mostly along b.", "The displacements are unsettled and may be far off, and the sums at 50 to 200 K are less sure than the rest, since they rest on the longest waves, which the interpolation makes too soft.", "The remaining notes are on the crystal's structure and ground state.", "The crystal lies 36 meV per atom above another structure of this formula, one from the Materials Project in space group R3m."]}, "run_times": {"this_property": ["r²SCAN+rVV10 single point, 33 runs: from 9 s (4 atoms, 192 k-points) to 40 s (8 atoms, 96 k-points) on 4 vCPUs, summing to 13 min.", "r²SCAN DFPT permittivity and Born charges with their ground state (4 atoms, 135 k-points, 1,512-point k-mesh for the density and further k-points of its own for the field's response): 53 s on 16 vCPUs (AMD EPYC).", "phonopy, phonon spectrum and thermal properties from given force constants (4 atoms): 2 s on 4 vCPUs (AMD EPYC).", "phonopy, phonon density of states from given force constants (4 atoms): 2 s on 4 vCPUs (AMD EPYC).", "phonopy, phonon dispersion from given force constants (4 atoms): 2 s on 4 vCPUs (AMD EPYC).", "Together these used 68 vCPU-minutes."]}}